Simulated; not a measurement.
{"property": "capture of carriers at a defect's level", "host": "silicon", "formula": "Si", "space_group": "Fd-3m", "defect": "S on a site of Si next to an interstitial O", "symbol": "S_Si–O_i", "level": "(+2/+1)", "series": ["Capture at the levels of S_Si–O_i in silicon", "Capture at the (+2/+1) level of S_Si in silicon, alone and with a neighbouring defect", "Capture at the (+2/+1) level of O_i in silicon, alone and with a neighbouring defect"], "method": "Every value is calculated by DFT, and not measured, in our plane-wave PAW DFT code. Each is under its method's name: the screened hybrid HSE06; DD-r²SCAN, which is r²SCAN with a share of 1/ε∞ = 0.089 of unscreened exact exchange; the middle-range hybrid HISS; or plain r²SCAN, whose gap is too narrow. The cell has 216 sites, on r²SCAN's lattice, with a shifted 2×2×2 k-mesh and smooth cutoffs centred on 510 eV (HSE06 and HISS) and 540 eV (DD-r²SCAN and r²SCAN). Each charge's start came from a search of many sites, shapes and spins in r²SCAN and HSE06, on an earlier build. HSE06 relaxed those starts. To find two states that a downhill path joins, one charge's structure is then given the other charge and relaxed. Each method relaxed both states at those spins, and followed each along the line through the minima, with closed shells kept unpolarised. Lower electronic states were searched for at both minima's structures, and not at the other points. The points take a looser SCF tolerance than the default, which moved a test's energy by under 0.2 meV. Where the carrier leaves its orbital on the defect, the difference of the two curves is extended as a straight line. Levels have Kumagai and Oba's correction (Phys. Rev. B 89, 195205), and count from that method's own band edges. Cross-sections follow Alkauskas, Yan and Van de Walle (Phys. Rev. B 90, 075202), on each method's anharmonic curves. All take HSE06's electron–phonon coupling with the bands within 26 meV of the edge, uncorrected for the cell's charge, and a point charge's Sommerfeld factor at HSE06's harmonic mean mass. That analysis is by our own code. There is no spin–orbit coupling, dispersion term, vibrational entropy or narrowing of the gap by vibrations.", "lab_check": {"result": "This kind missed most of the marks that were set before it was compared with measurements. Only its levels passed. The figures are HSE06's, mostly for Si, Ge and GaN, and no gate oxide or silicon nitride was checked.", "levels": "Passed in HSE06 and DD-r²SCAN, and missed in the other two. 55 of 57 were found, and missed by 0.13 eV on average (10% of the gap), and by up to 0.67. DD-r²SCAN's missed by 0.13, HISS's by 0.18 and r²SCAN's by 0.28. Differences within a host missed by 0.14 eV, which is 90% of their mean size, though those over 0.2 eV had the right sign in 93% of pairs. The only three in oxides (Ga₂O₃ and ZnO) were all about 0.4 eV too shallow (34 to 71% of their depth). HSE06's gaps of GaN and AlN are 8% too narrow, and the other hybrids' 5 to 16% too wide. Oxides' gaps may be further off.", "relaxation_energies": "Missed. 20 were too large by 0.17 eV on average (53% of the measured mean), as an offset and not a factor, and the other hybrids' were larger still. In GaN about 0.07 eV of that comes from how the measured ones are defined. Changes within a host were good to 28%, and those over 0.1 eV had the right sign in 96% of pairs. Ten phonon energies were 37% too low, largely as they leave out the ions beyond the cell.", "light": "Missed. All 16 energies were too low, by 0.45 eV on average (17%; DD-r²SCAN's missed by 12% and HISS's by 11%) and by up to 1.3 in ZnO, though changes over 0.2 eV within a host all had the right sign. Ten widths in GaN were within 11% on average, but their order was unreliable.", "cross_sections": "Missed badly. 30 of 44 got a value. The 16 that release under three times their relaxation energy were off by a median factor of 10, and by up to 10⁵. The other 14 were off by a median factor of about 6,000, and by up to 10¹⁰ or more, nearly all too low, as were all 7 at attractive centres.", "barriers": "Missed. The cross-sections' own had a value for only 11, which missed by 0.02 eV on average, or as much as their size. Of the 16 classical barriers on the curves, 8 were under 0.1 eV, and the rest were 0.12 to 2.3 eV. So a high barrier or a small cross-section here doesn't show that the real capture is slow."}, "known_error": "A random sample, of 69 levels of 25 defects, was repeated in HSE06 in a cell about twice as large, at one k-point. In gaps over 2 eV the levels moved by 0.3% of the gap on average, the relaxation energies by 1.5% of their mean and the barriers by 5% of theirs. In narrower gaps those were 1.3%, 7% and 27%, the last mostly in a few cases. Cross-sections typically moved under twofold, but at worst by over 10⁵ (in Ge). By the later, fuller set of those repeats, about one in nine distances between the minima, and one in seven Huang–Rhys factors, moved by 10% or more. Searching 26 crossings in all coordinates changed their barriers by about 20% of their mean, and lowered 5 by over 0.1 eV. In a small cell, VASP's HSE06 repeated 172 sums of the two relaxation energies to 0.3% of their mean in the wider gaps, and to 0.5% in the narrower. In one more it ended in another electronic state, and was 55% higher. A barrier that rests on an extended curve is rough. Searching 61 defects again, with three times the random moves, found a lower state at 7 of their 183 stable charges (4%).", "definitions": "Q is the mass-weighted distance along the straight line from the higher charge's minimum (x = 0) to the lower's (x = 1). A charge's relaxation energy is its energy at the other's structure above its own minimum. Its phonon energy is from the cell's curvature along Q about that minimum, and its Huang–Rhys factor counts the phonons in its relaxation. A barrier on the curves is the least classical energy at which the two states meet, with the carrier at its band's edge. Tunnelling or a crossing off the line can make a real activation energy far lower, and a repulsive centre's field adds to it. Marcus's is (released − λ)²/4λ, for the mean relaxation energy λ, where the two are within twofold. A capture is inverted if it releases more than the final charge's relaxation energy. Light's energies are vertical ones, between the level and that band's edge. They're given where they lie in the gap and both charges keep the carrier on the defect, and don't show that it glows. A width is at half height, for a Gaussian. It takes one vibration along the line for all those in the cell, and so is narrower than they would give wherever soft and stiff ones both take part. A cross-section is for direct capture by many phonons alone, into one final structure, and is the coefficient over √(3kT/m), with the density-of-states mass. It leaves out capture through excited or hydrogen-like states, other vibrations, Auger capture and light, so a real one can be far larger. The carrier is taken to be in its band, though many oxides trap holes by themselves. A host's atom between the sites, with an empty site beside it, has sometimes just swung aside by about 1 Å, with its bonds whole. A small v is a vacancy.", "notes_with_values_in_HSE06_unless_they_name_another_method": ["Some of these results are doubtful; see the notes after them."], "band_gap_eV": {"HSE06": 1.14, "DD-r²SCAN": 1.15, "HISS": 1.42, "r²SCAN": 0.77}, "level_above_valence_band_eV": {"HSE06": 0.48, "DD-r²SCAN": 0.38, "HISS": 0.62, "r²SCAN": 0.19}, "distance_between_the_minima_u½Å": {"HSE06": 2.48, "DD-r²SCAN": 2.48, "HISS": 2.78, "r²SCAN": 2.24}, "longest_move_of_an_atom_Å": {"HSE06": 0.24, "DD-r²SCAN": 0.25, "HISS": 0.3, "r²SCAN": 0.23}, "states": [{"charge": 2, "net_spin_μB": 0, "structure_in_HSE06": "One O lies between the sites, with 2 Si at 1.59 to 1.64 Å. One S lies on a 4-fold site of Si, with 4 Si at 2.33 to 2.46 Å and 1 O at 2.84 Å. Those two atoms are 2.84 Å apart. Of the host's other atoms, these have drawn apart: Si–Si from 2.36 to 3.15 Å.", "relaxation_energy_eV": {"HSE06": 0.24, "DD-r²SCAN": 0.24, "HISS": 0.31, "r²SCAN": 0.19}, "phonon_energy_meV": {"HSE06": 23, "DD-r²SCAN": 23, "HISS": 24, "r²SCAN": 22}, "Huang_Rhys_factor": {"HSE06": 10.0, "DD-r²SCAN": 10.0, "HISS": 13.0, "r²SCAN": 8.7}}, {"charge": 1, "net_spin_μB": 1, "structure_in_HSE06": "One O lies between the sites, with 2 Si at 1.60 to 1.64 Å. One S lies 0.35 Å from a 4-fold site of Si, with 3 Si at 2.25 to 2.36 Å and 1 O at 2.81 Å. Those two atoms are 2.81 Å apart. Of the host's other atoms, these have drawn apart: Si–Si from 2.36 to 3.14 Å.", "relaxation_energy_eV": {"HSE06": 0.14, "DD-r²SCAN": 0.16, "HISS": 0.26, "r²SCAN": 0.1}, "phonon_energy_meV": {"HSE06": 19, "DD-r²SCAN": 20, "HISS": 22, "r²SCAN": 18}, "Huang_Rhys_factor": {"HSE06": 7.2, "DD-r²SCAN": 8.0, "HISS": 12.0, "r²SCAN": 5.4}}], "electron_capture": {"reaction": "S_Si–O_i(+2) + e⁻ → S_Si–O_i(+1)", "centre": "attractive", "energy_released_eV": {"HSE06": 0.66, "DD-r²SCAN": 0.76, "HISS": 0.8, "r²SCAN": 0.58}, "barrier_on_the_curves_eV": {"HSE06": "not found, as the level stops moving", "DD-r²SCAN": "not found, as the level stops moving", "HISS": "not found, as the level stops moving", "r²SCAN": "not found, as the level stops moving"}, "Marcus's_barrier_eV": {"HSE06": 0.29, "DD-r²SCAN": 0.41, "HISS": 0.24, "r²SCAN": 0.34}, "emitted_light_eV": {"HSE06": 0.52, "DD-r²SCAN": 0.61, "HISS": 0.54, "r²SCAN": 0.48}, "its_width_at_0_K_eV": {"HSE06": 0.04, "DD-r²SCAN": 0.05, "HISS": 0.05, "r²SCAN": 0.04}, "absorbed_light_that_frees_the_carrier_eV": {"HSE06": 0.91, "DD-r²SCAN": 1.0, "HISS": 1.11, "r²SCAN": 0.77}, "no_cross_section": "The curves give none."}, "hole_capture": {"reaction": "S_Si–O_i(+1) + h⁺ → S_Si–O_i(+2)", "centre": "repulsive", "energy_released_eV": {"HSE06": 0.48, "DD-r²SCAN": 0.38, "HISS": 0.62, "r²SCAN": 0.19}, "barrier_on_the_curves_eV": {"HSE06": 0.21, "DD-r²SCAN": 0.06, "HISS": 0.8, "r²SCAN": 0.0}, "Marcus's_barrier_eV": {"HSE06": 0.11, "DD-r²SCAN": 0.04, "HISS": 0.1, "r²SCAN": 0.0}, "emitted_light_eV": {"HSE06": 0.24, "DD-r²SCAN": 0.15, "HISS": 0.31}, "its_width_at_0_K_eV": {"HSE06": 0.13, "HISS": 0.13}, "absorbed_light_that_frees_the_carrier_eV": {"HSE06": 0.62, "DD-r²SCAN": 0.54, "HISS": 0.88, "r²SCAN": 0.29}, "direct_multiphonon_cross_section_at_300_K_cm²": {"HSE06": 5.5e-18, "DD-r²SCAN": 1.2e-16, "HISS": 3.9e-20, "r²SCAN": 3e-16}, "its_range_among_the_hybrids_in_decades": 3.5, "in_HSE06": {"coupling_eV_per_u½Å": 0.011, "coupling_taken_at": "S_Si–O_i(+2)", "Sommerfeld_factor_at_300_K": 0.042, "coefficient_at_300_K_cm³_per_s": 8.5e-11, "cross_section_cm²": {"150 K": 2.9e-19, "450 K": 2.7e-17}, "its_activation_energy_near_300_K_eV": 0.11}}, "agreement_between_methods": {"the_level_lies": {"in the gap's lower half": "HSE06, DD-r²SCAN, HISS and r²SCAN"}, "the_electron's_capture_is": {"inverted": "HSE06, DD-r²SCAN, HISS and r²SCAN"}, "the_hole's_capture_is": {"inverted": "HSE06, DD-r²SCAN, HISS and r²SCAN"}, "range_of_λ_among_the_hybrids_as_percent_of_its_mean": 42}, "atoms_in_HSE06": {"orbital_that_takes_the_carrier": "By Löwdin's projections at x = 0.5 and one k-point, which can make like atoms differ, it has 39% on Si4 (mostly p), 10% on S1 (mostly s) and 6% on Si5 (mostly p), and 12% on the half of the atoms that is furthest from the defect.", "bonds_and_near_distances_that_change_most_Å_from_+2_to_+1": ["Si4–S1 2.460 → 2.945", "Si1–S1 2.378 → 2.276", "Si5–S1 2.460 → 2.358", "Si3–S1 2.331 → 2.251", "Si8–Si4 2.379 → 2.321", "Si9–Si4 2.364 → 2.318"], "columns": "atom | place at x = 0, in Å from the defect's middle | move to x = 1, in Å | moments at x = 0 and 1, in μB", "nearest_atoms": ["S1 | -1.00 -0.16 1.00 | -0.15 0.15 -0.12 | 0.00 0.08", "O1 | 1.00 0.16 -1.00 | -0.05 -0.01 0.00 | 0.00 0.00", "Si1 | 0.28 1.39 -0.28 | -0.07 0.00 -0.03 | 0.00 0.02", "Si2 | 2.06 -0.49 -2.06 | -0.02 0.00 0.03 | 0.00 0.00", "Si3 | -2.33 1.21 2.33 | -0.05 0.04 -0.06 | 0.00 0.02", "Si4 | 0.53 -1.61 2.26 | 0.15 -0.16 0.11 | 0.00 0.41", "Si5 | -2.26 -1.61 -0.54 | -0.01 0.08 0.00 | 0.00 0.02", "Si6 | 3.35 -1.69 -0.55 | -0.01 -0.01 0.02 | 0.00 0.00", "Si7 | 0.55 -1.69 -3.35 | 0.00 0.00 0.01 | 0.00 0.00", "Si8 | 1.87 -2.93 0.80 | 0.06 -0.06 0.04 | 0.00 0.04", "Si9 | -0.90 -2.95 3.59 | 0.05 -0.04 0.03 | 0.00 0.04"]}, "curves_in_HSE06": {"columns": "x | Q in u½Å | the cell's energy in eV above its own minimum, of S_Si–O_i(+2) | of S_Si–O_i(+1). Brackets mark a point that the curve leaves out, as one charge's electrons are changing their state there or before it, and a dash one that wasn't obtained.", "points": ["-1.39 | -3.46 | 2.697 | (2.786)", "-1.16 | -2.88 | 1.483 | 1.603", "-0.88 | -2.18 | 0.649 | 0.793", "-0.66 | -1.63 | 0.299 | 0.454", "0.00 | 0.00 | 0.000 | 0.137", "0.25 | 0.62 | 0.022 | 0.100", "0.50 | 1.24 | 0.076 | 0.056", "0.75 | 1.86 | 0.152 | 0.016", "1.00 | 2.48 | 0.245 | 0.000", "1.76 | 4.38 | 0.635 | 0.169", "2.43 | 6.04 | 1.144 | 0.595", "3.21 | 7.97 | 1.971 | 1.379", "4.09 | 10.16 | (3.207) | 2.569"]}, "host_crystal": {"primitive_cell_Å": ["0.0000 2.7221 -2.7221", "-2.7221 -2.7221 0.0000", "0.0000 2.7221 2.7221"], "supercell_matrix": [[-3, -6, -3], [-3, 0, 3], [-3, 0, -3]], "nearest_image_Å": 16.3, "means_over_directions_in_HSE06": {"optical_permittivity": 11.22, "static_permittivity": 11.2}, "masses_of_one_band_and_valley_in_HSE06": {"electron": {"density_of_states": 0.32, "harmonic_mean": 0.26}, "hole": {"density_of_states": 0.57, "harmonic_mean": 0.22}}}, "notes_on_the_results": {"notes_with_values_in_HSE06_unless_they_name_another_method": ["In HSE06, DD-r²SCAN, HISS and r²SCAN the level stops moving along the line before it reaches the conduction band. An excited state, which an extended curve may follow, or other motions could still take it there, so this doesn't show that electrons are captured slowly.", "In HSE06, DD-r²SCAN, HISS and r²SCAN the carrier moves to other atoms on the way to the conduction band, and the curves follow it. Its first orbital might still reach the band."]}, "run_times": ["HSE06 relaxation and search for lower electronic states in our DFT code, 3 runs (217 atoms): 43 to 59 s each on one H100.", "HSE06 in our DFT code: both charges' relaxations, the points of both curves, and the searches for lower electronic states (217 atoms): 619 s on one H100.", "HSE06 relaxation of the perfect supercell, and band edges in the primitive cell, in our DFT code (216 atoms): 22 s on one H200.", "HSE06 electron–phonon couplings with the band edges in our DFT code (217 atoms): 643 s on one H100.", "DD-r²SCAN in our DFT code: both charges' relaxations, the points of both curves, and the searches for lower electronic states (217 atoms): 1,000 s on one H100.", "DD-r²SCAN relaxation of the perfect supercell, and band edges in the primitive cell, in our DFT code (216 atoms): 25 s on one H200.", "HISS in our DFT code: both charges' relaxations, the points of both curves, and the searches for lower electronic states (217 atoms): 631 s on one H100.", "HISS relaxation of the perfect supercell, and band edges in the primitive cell, in our DFT code (216 atoms): 36 s on one H200.", "r²SCAN in our DFT code: both charges' relaxations, the points of both curves, and the searches for lower electronic states (217 atoms): 4,998 s on 32 vCPUs (AMD EPYC 9755).", "r²SCAN relaxation of the perfect supercell, and band edges in the primitive cell, in our DFT code (216 atoms): 52 s on 32 vCPUs (AMD EPYC)."]}